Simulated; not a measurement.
{"formula": "ScMg3Cu8", "space_group": "R3m", "property": "optical response and colour of a metal", "method": {"name": "r²SCAN", "program": "dft", "known_error": "In our tests on 21 metals, its reflectance near 633 nm missed the measured one by 4 percentage points in the median, but by 19 to 28 in copper, TiN and AuAl₂, and in an earlier test by 38 in VN."}, "notes": ["The spectrum is that of independent particles, without local fields or spin–orbit coupling. The free electrons' damping isn't calculated, but taken as 0.1 eV. The transitions between bands are smeared by 0.1 eV, and their lifetimes, which would smooth peaks and dips, are left out.", "A reflectance is a flat surface's at normal incidence, and the colour is that of its mirror reflection in daylight. They and ε are means over polarisations. The film is free-standing and has that mean ε, and the sunlight is AM1.5G. The sphere is far smaller than the wavelength, and a value for a range is a mean over photon energy. The dip is the lowest clear local minimum from 390 to 750 nm, and its place is only rough.", "r²SCAN puts the filled d bands of Cu too high, so any transitions from them begin too low, in a true metal by some tenths of an eV.", "The lowest plasmon is taken as the first energy at which ε₁ rises through zero with an ε₂ under 2, or under 5 if that zero is sharp. The strongest peak of energy loss can lie far higher. Over 8 eV ε₁ often grazes zero, so the plasmon can be many eV wide, and another zero could have counted. Its energy hasn't been tested against measurement."], "structure": {"cell": {"a": 4.931, "c": 24.254}, "sites": [["Sc", "3a", 0, 0, 0], ["Mg", "3a", 0, 0, 0.1264], ["Mg", "3a", 0, 0, 0.4982], ["Mg", "3a", 0, 0, 0.6215], ["Cu", "3a", 0, 0, 0.3116], ["Cu", "3a", 0, 0, 0.8119], ["Cu", "9b", 0.1666, 0.8334, 0.8953], ["Cu", "9b", 0.1673, 0.8327, 0.395]], "relaxed_in": "r²SCAN", "starting_structure": "a calculated one from the Alexandria database"}, "values": {"unscreened_plasma_energy_of_free_electrons_eV": 5.01, "least_unscreened_plasma_energy_over_polarisations_eV": 4.67, "polarisation_of_plasmon_and_onset": "along c", "lowest_plasmon_eV": 11.5, "interband_onset_eV": null, "reflectance_percent": {"450 nm": 57, "550 nm": 68, "633 nm": 72, "650 nm": 72}, "permittivity_at_633_nm": {"ε1": -14, "ε2": 14}, "dip_in_reflectance": {"wavelength_nm": 460, "reflectance_percent": 57}, "interband_ε2": {"0.5 eV": 126, "0.75 eV": 50, "1 eV": 38, "1.25 eV": 26, "1.5 eV": 16, "2 eV": 13, "3 eV": 9.0, "5 eV": 4.9}, "plasmonic_quality_−ε1/ε2_at_633_nm": 1.0, "colour_CIELAB": {"L*": 86, "a*": 1, "b*": 8, "C*": 8}, "sunlight_absorbed_by_an_opaque_piece_percent": 25, "daylight_through_a_10_nm_film_percent": 32, "width_of_hyperbolic_range_eV": 0.0, "absorption_of_a_small_sphere_in_water_um2_per_um3": {"400 to 700 nm": 21, "700 to 1350 nm": 3.2}, "mean_interband_ε2_from_800_to_2500_nm": 42}, "ground_state": {"method": "r²SCAN", "program": "dft", "energy_above_hull_meV_per_atom": 5, "magnetic_order": "none"}, "notes_on_the_results": {"notes": ["The free electrons' plasma energy is 5.01 eV (4.7 across c and 5.6 along c). The plasmon is given for light polarised along c, where the crystal conducts best. With the transitions between bands, the lowest plasmon lies at 11.50 eV, where that polarisation's ε₁ rises through zero and ε₂, with the free electrons' part, is 1.2.", "Up to 8 eV, the mean ε₂ of the transitions between bands has a local peak of 7.5 at 4.4 eV. For light polarised along c, the ε₂ of the transitions between bands is already over 1 at 0.3 eV, the lowest energy that is looked at, so no onset is given. A clear window, in which it stays under 1 just above the plasmon, is looked for only where the plasmon lies under 5 eV.", "Between 0.5 and 5 eV, a small sphere of it in water absorbs with its most prominent peak at 3.79 eV, where its cross-section for each volume is 74 μm² per μm³ and ε is −2.5 + 5.3i for the polarisation that absorbs most. By 5 eV that cross-section has risen further, to 109. The sphere's plasmon needs ε₁ near −3.5 and a small ε₂."]}, "run_times": {"this_property": ["r²SCAN single point with independent-particle optics (12 atoms, 392 k-points, 156 bands, k·p interpolation between the k-points): 2.6 min on 4 vCPUs (AMD EPYC)."]}}